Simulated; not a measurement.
{"formula": "LaIr4Se8", "space_group": "R-3m", "property": "electric field gradients and quadrupole couplings", "method": {"name": "r²SCAN", "program": "dft", "known_error": "These runs use's own PAW data, which differ from the ground state's."}, "notes": ["The gradients are for atoms at rest. Vzz is the tensor's principal value of largest size. A coupling is the size of eQVzz/h, for the isotope's tabulated quadrupole moment Q (Stone, IAEA, INDC(NDS)-0833, 2021). A site's number counts its element's sites in the structure's order.", "Spin–orbit coupling is left out, which can move the gradients at and beside Ir. In our tests it moved some heavy elements' by next to nothing, and Bi's in Bi₂Se₃ by over half."], "caution": "Some of these results are doubtful; see the notes after them.", "values": {"sites": {"La": {"Vzz_1e21_V_per_m2": 2.07, "asymmetry": 0.0, "isotope": "139La", "quadrupole_coupling_size_MHz": 10.3, "highest_NQR_line_MHz": 2.21}, "Ir1": {"Vzz_1e21_V_per_m2": 12.3, "asymmetry": 0.0, "Vzz_axis": "along c", "isotope": "191Ir", "quadrupole_coupling_size_MHz": 242, "highest_NQR_line_MHz": 121}, "Ir2": {"Vzz_1e21_V_per_m2": 15.2, "asymmetry": 0.2, "Vzz_axis": "at 53° to its shortest bond (to Se)", "isotope": "191Ir", "quadrupole_coupling_size_MHz": 300, "highest_NQR_line_MHz": 151}, "Se1": {"Vzz_1e21_V_per_m2": -9.05, "asymmetry": 0.0}, "Se2": {"Vzz_1e21_V_per_m2": -9.94, "asymmetry": 0.33}}}, "structure": {"cell": {"a": 7.572, "c": 18.623}, "sites": [["La", "3a", 0, 0, 0], ["Ir", "3b", 0, 0, 0.5], ["Ir", "9d", 0.5, 0, 0.5], ["Se", "6c", 0, 0, 0.2346], ["Se", "18h", 0.1629, 0.8371, 0.566]], "relaxed_in": "r²SCAN", "starting_structure": "a calculated one from the Alexandria database"}, "ground_state": {"method": "r²SCAN", "program": "dft", "energy_above_hull_meV_per_atom": 101, "magnetic_order": "none"}, "notes_on_the_results": {"notes": ["By Löwdin's projections in the DFT code, Ir1's d orbitals hold 7.91 electrons, and dxy + dx²−y² − (dxz + dyz)/2 − dz² is −0.03, with z along the axis of Vzz; Ir2's d orbitals hold 7.90 electrons, and dxy + dx²−y² − (dxz + dyz)/2 − dz² is 0.00, with z along the axis of Vzz. These counts move charge from anions to cations, so they compare only between sites with like neighbours, and to about 0.03 electron. A positive imbalance makes Vzz more positive, but uneven p orbitals, which aren't counted, often outweigh it.", "The gradient at Ir1 and Ir2 is less sure than the known error says.", "At La, Se1 and Se2, a coarser mesh of k-points may change the gradient by up to a quarter, or by 0.04 × 10²¹ V/m² where it is small.", "The remaining notes are on the crystal's structure and ground state.", "The ground state's Fermi level lies about 0.2 eV below a gap of about 1.1 eV, with 1 hole between them for every 13 atoms."]}, "run_times": {"this_property": ["r²SCAN single point with electric field gradients (13 atoms, 9×9×9 k-mesh): 55 s on 4 vCPUs (Intel Xeon).", "r²SCAN single point with electric field gradients on a coarser k-mesh as a check (13 atoms, 7×7×7 k-mesh): 65 s on 4 vCPUs (Intel Xeon).", "r²SCAN single point (13 atoms, 7×7×7 k-mesh): 74 s on 4 vCPUs (Intel Xeon).", "Together these used 13 vCPU-minutes."]}}